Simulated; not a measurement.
{"formula": "RbCuMnBr6", "space_group": "C2", "property": "band gap", "method": {"name": "HSE06, without phonons or spin–orbit coupling", "program": "dft", "known_error": "In our tests on 44 magnetic insulators of 3d metals, HSE06 missed the measured gap, mostly an edge of absorption, by 0.7 eV on average, and was usually too wide."}, "notes": ["Whether the gap is direct is judged in the zone of the magnetic cell, which is twice as large as the crystal's primitive cell and folds its bands.", "HSE06 can hold up moments and open a false gap in a compound that is really a metal, as many with one d electron or a mixed valence are.", "The remaining notes are on the crystal's structure and ground state.", "r²SCAN binds monovalent Cu in halides too weakly against divalent Cu and the metal, by 0.3 to 0.5 eV for each Cu atom in our tests against measurement. So it makes the real CuCl, CuBr and CuI unstable, and halides with less Cu too stable.", "r²SCAN+U+rVV10 can choose the wrong magnetic order, or give one to a crystal that really has none."], "caution": "The crystal's structure or ground state is in some doubt; see the notes after the results.", "structure": {"cell": {"a": 7.252, "b": 10.765, "c": 7.51, "beta": 97.16}, "sites": [["Rb", "2a", 0, 0, 0], ["Cu", "2b", 0, 0.6988, 0.5], ["Mn", "2b", 0, 0.3532, 0.5], ["Br", "4c", 0.1193, 0.5316, 0.7011], ["Br", "4c", 0.1702, 0.209, 0.716], ["Br", "4c", 0.1853, 0.8459, 0.6811]], "relaxed_in": "r²SCAN+U+rVV10 (U = 1.7 eV on Mn)", "starting_structure": "a calculated one from the Alexandria database"}, "values": {"band_gap_eV": 1.3, "gap_type": "indirect", "least_direct_gap_eV": 1.4, "sizes_of_the_largest_moments_within_atomic_spheres_μB": {"Mn": 4.0, "Cu": 0.57}}, "ground_state": {"method": "r²SCAN+U+rVV10", "program": "dft", "energy_above_hull_meV_per_atom": 83, "band_gap_eV": 0.44, "magnetic_order": "antiferromagnetic", "kind_of_order_is_decided_in_this_method": false}, "notes_on_the_results": {"notes": ["The remaining notes are on the crystal's structure and ground state.", "The crystal's relaxation began in space group P1 with 9 atoms in the primitive cell, and ended within 0.03 Å of the higher symmetry of space group C2.", "Started from a learned potential's guess instead, DFT relaxes the crystal into another form, with space group P1 and 28.97 Å³ per atom, which is 6 meV per atom lower, and which the energy above the hull doesn't count.", "The magnetic order is undecided, since the lowest states are too close to rank with confidence."]}, "run_times": {"this_property": ["HSE06 single point with band energies (18 atoms, 12 k-points, bands at 7 k-points, spin-polarised): 2.1 min on 16 vCPUs (Intel Xeon)."]}}